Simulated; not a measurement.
{"property": "adsorption energy", "adsorbate": "SiMe2(NMe2)2", "adsorbate_name": "bis(dimethylamino)dimethylsilane", "adsorbate_formula": "C6H18N2Si", "surface": "TiN(111), with a full layer of NH in the places of the next N", "series": ["Adsorption of SiMe2(NMe2)2 on NHx-ended nitrides, changing the nitride", "Adsorption of SiMe2(NMe2)2 on TiN(111), changing how the surface is ended"], "definition": "The energy of the slab with one adsorbate, less those of the relaxed clean slab and the free adsorbate, so that a negative one means binding. It has no zero-point, thermal or spin–orbit term.", "method": "Plane-wave PAW DFT, with a dipole correction and Gaussian smearing of 0.2 eV, extrapolated to none. r²SCAN+rVV10 relaxed the slabs at a cutoff of 570 eV with a shifted 2×2 mesh, and their energies are single points with a shifted 3×3 mesh. rev-vdW-DF2 and vdW-DF2 each relaxed the lowest structure and its references again, with no search of its own (so a looser form may be lower in it) and with the slab scaled to its own lattice, at 510 eV (570 for vdW-DF2). The free adsorbate is in a box, at Γ with 0.01 eV of smearing, relaxed from a conformer that the learned potential OrbMol chose. The DFT code's cutoffs are the middle of a smooth edge, and its single points have its search for lower electronic states. The slab's runs have no spin.", "slab": "The slab was cut from the bulk crystal, with 7 atomic layers, of which 4 are Ti. The lowest 3 are held at the bulk's places. A held layer of O covers its back. Its cell has 48 Ti, 48 N, 12 H and 12 O, and one adsorbate on one side, which is 1.08 per nm².", "search": "The learned potential PET-MAD with D3 and another learned potential proposed poses from 240 starts and 48 further moves. DFT took a few steps in 10 trials, and went on to relax 4. The search was for the whole molecule, and didn't look for its reactions, whose products may lie much lower. Starts were put in contact, so a barrier may lie between the gas and a structure here.", "known_errors": "This sort of face wasn't checked against measurements. On others r²SCAN+rVV10 mostly bound small adsorbates too strongly, with mean errors of 23% for atoms, radicals and CO on bare metals, 31% for other molecules there and 41% on bare conducting compounds. Against the RPA on its own structures, on Cu, Ru, Mo and TiN, r²SCAN+rVV10 bound molecules more strongly by 0.42 eV on average (44%, in 38 cases), and atoms and radicals by 0.45 eV (12%, in 17). rev-vdW-DF2 did so by 21% and 13%. In 70 random cases, two searches that were at least as thorough as this one differed by over 0.05 eV in five (by up to 1.2 eV, or about 50%), and in a sixth only one of them found a minimum with the molecule whole. So a lower structure is missed in a few per cent or more. In 25 cases, 1.3 to 2 times the area moved the energy by 0.02 eV on average (1%), and 0.19 at most. On ten metallic faces two more held layers moved CO's and O's energies by 0.06 eV on average (2%), and by 0.13 at most.", "notes": ["The full, ordered layer is an idealised ending."], "adsorption_energy_eV": {"r²SCAN+rVV10": -0.64, "rev-vdW-DF2": -0.55, "vdW-DF2": -0.59}, "agreement": "The 3 functionals agree on the sign. They span 0.09 eV, or 14% of r²SCAN+rVV10's value.", "log10_of_the_desorption_rate_per_s": {"about": "Only an estimate, which takes the binding energy for the barrier. Its prefactor of 1e16 per second is assumed, and could be off by two or three powers of ten. Each 0.1 eV of error in the energy is about another, and r²SCAN+rVV10 mostly binds too strongly, so the true rate is probably higher, and may lie outside the range. A reaction may come first.", "150 °C": {"r²SCAN+rVV10": 8, "range_over_the_functionals": [8, 9]}, "300 °C": {"r²SCAN+rVV10": 10, "range_over_the_functionals": [10, 11]}}, "in_r²SCAN+rVV10": {"geometry": {"about": "A bond here is a distance within 0.4 Å of the sum of two covalent radii, or 0.3 Å with H.", "binding": "No atom of it is within bonding distance of the surface, and it has no ordinary hydrogen bond.", "pair_that_comes_nearest_to_a_bond_ang": {"adsorbate H to surface H": 2.02}, "height_of_its_lowest_C_over_the_outermost_N_ang": 3.13, "its_most_changed_bonds_free_and_adsorbed_ang": {"Si–N": [[1.724, 1.738], [1.724, 1.723]]}, "largest_move_in_the_slab_but_for_H_ang": {"Ti": 0.02}, "shortest_distance_to_its_periodic_images_ang": 4.31}, "parts_of_the_energy_eV": {"straining_the_slab": 0.02, "straining_the_adsorbate": 0.04, "between_its_periodic_images_without_the_slab": -0.02, "joining_the_two_in_those_shapes": -0.68}, "rVV10's_term_within_the_whole_eV": -0.51, "bader_charges_e": {"net_on_the_adsorbate's_atoms": 0.0}, "dipole_of_the_free_adsorbate_debye": 0.06, "work_function_clean_and_covered_eV": [2.49, 2.39], "other_relaxed_structures": [{"binding": "No atom of it is within bonding distance of the surface. It accepts 1 hydrogen bond.", "energy_from_the_same_zero_eV": -0.64}], "structure": {"about": "In Å, from the slab's nearest atom, with z along the outward normal.", "cell_ang": [[10.347, 0.0, 0.0], [-5.174, 8.961, 0.0], [0.0, 0.0, 31.0]], "adsorbate": ["Si -0.98 1.10 3.36", "C 0.51 1.86 2.52", "H 0.50 2.96 2.53", "H 1.42 1.54 3.03", "H 0.59 1.54 1.47", "C -1.07 1.71 5.12", "H -0.14 1.56 5.67", "H -1.88 1.24 5.68", "H -1.26 2.79 5.11", "C -0.87 -1.35 2.13", "N -0.91 -0.63 3.38", "C -0.38 -1.39 4.49", "H -1.43 -2.29 2.20", "H -1.31 -0.76 1.33", "H 0.16 -1.61 1.83", "H -0.94 -2.33 4.61", "H -0.46 -0.84 5.42", "H 0.68 -1.66 4.34", "C -2.63 2.93 2.16", "N -2.39 1.52 2.43", "C -3.64 0.80 2.62", "H -1.70 3.45 1.92", "H -3.11 3.45 3.00", "H -3.29 3.03 1.29", "H -3.44 -0.25 2.80", "H -4.25 0.89 1.71", "H -4.23 1.20 3.46"], "nearest_atoms_of_the_slab": ["H 0.00 0.00 0.00", "H -2.70 -1.52 0.00", "H -2.61 4.54 0.00", "H -0.04 3.01 0.01", "H -5.24 -0.04 0.01", "H -2.53 1.42 0.01", "H -0.04 -3.00 0.01", "H -5.27 3.00 0.02", "H 2.55 1.51 0.01", "N -0.04 0.01 -1.01", "N -2.63 -1.48 -1.01", "N -2.62 4.50 -1.01", "N -2.62 1.50 -1.00", "N -0.04 3.00 -1.00", "N -5.22 3.00 -1.00", "H 2.54 -1.49 0.01", "N -5.22 0.01 -1.00", "N -0.04 -2.98 -1.00", "N 2.54 1.51 -1.00", "H -2.64 -4.49 0.01", "Ti -1.76 0.01 -2.07", "Ti 0.82 1.51 -2.08", "H -0.05 5.99 0.01", "Ti -1.77 3.00 -2.07", "N 2.55 -1.48 -1.00", "Ti -4.35 4.49 -2.07", "Ti -4.35 1.51 -2.05"]}}, "as_the_other_functionals_relaxed_it": {"rev-vdW-DF2": {"lattice_longer_by_percent": 0.1, "distance_from_its_H_to_H_ang": 2.06}, "vdW-DF2": {"lattice_longer_by_percent": 2.5, "distance_from_its_H_to_H_ang": 2.07}}, "orbital_levels_from_the_vacuum_eV": {"about": "An empty level within 1.2 eV of the vacuum is left out.", "r²SCAN+rVV10": {"free_adsorbate": {"highest_filled": -4.92}}}, "runs_below": "They are those on the slab with its adsorbate, and any that ran out of memory. The references' had like inputs, and are left out with their warnings. The first steps were stopped after six on purpose, which the DFT code can call a failure.", "run_times": ["relaxations with a learned potential, and not DFT (147 atoms): 59 s on one shared H100.", "search for poses with the learned potential PET-MAD-S 1.6.0 and D3 (147 atoms): 2,518 s on 16 vCPUs (AMD EPYC).", "r²SCAN+rVV10 first steps from several poses in the DFT code, 3 runs (147 atoms): 626 to 1,386 s each on 8 vCPUs (AMD EPYC, Intel Xeon).", "r²SCAN+rVV10 relaxation, 3 runs (147 atoms): 120 to 440 s each on 8 vCPUs (AMD EPYC).", "run in the DFT code that needed more memory, 2 runs: 398 to 884 s each on 8 vCPUs (AMD EPYC).", "r²SCAN+rVV10 single point (147 atoms): 341 s on 16 vCPUs (AMD EPYC).", "r²SCAN+rVV10 single point, 3 runs (147 atoms): 484 to 774 s each on 8 vCPUs (AMD EPYC).", "rev-vdW-DF2 relaxation (147 atoms): 596 s on 8 vCPUs (AMD EPYC).", "rev-vdW-DF2 single point (147 atoms): 162 s on 8 vCPUs (AMD EPYC).", "vdW-DF2 relaxation (147 atoms): 866 s on 8 vCPUs (AMD EPYC).", "vdW-DF2 single point (147 atoms): 108 s on 16 vCPUs (AMD EPYC)."]}